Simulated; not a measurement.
{"material": "amorphous SiO₂/largely crystalline HfO₂ with an oxide layer of 50% La and 50% Sr", "family": "dipole layers between amorphous silica and largely crystalline hafnia", "design": {"dopant": "La", "codopant": "Sr", "share": 50}, "added_cations_1e14_per_cm2": {"La": 3.63, "Sr": 3.63}, "method": "Learned potentials made this structure. NEP89 quenched the two films, and PET-MAD relaxed them, and then, with every mass set to 25 u, melted the middle of the stack at 5000 K, held it at 3200 K for 4.5 ps, cooled it to 1400 K in 9 ps and then to 100 K, and relaxed it. r²SCAN at 500 eV (PAW, Γ point, dipole correction) then relaxed it for up to 12 steps, towards 0.12 eV/Å. Atoms tagged 0 stayed where the potentials put them, and those tagged 2 moved as one body. The undoped stacks' and crystalline oxides' values were calculated beforehand in the DFT code, with the same PAW files. A threshold shift is the vacuum step of a blank, which is the same stack with a layer of HfO₂, less this stack's.", "check_against_measurements": "This method missed its check: for six elements, differences between mean shifts were 0.32 V off, where 0.25 was allowed and predicting no change gives 0.44. That supports a large change's direction, and not its size. The other quantities are unchecked. Measured with Sr alone, in other stacks: the most negative of five caps of unknown dose (Kirsch et al., Applied Physics Letters, 2008), whose shifts were 0.25 to 0.6 V in size (Sivasubramani et al., VLSI Symposium 2007).", "limits": "There is no silicon channel, gate metal or fixed charge, and the layer was put at the interface by hand. The potentials have no explicit long-range electrostatics. PET-MAD's energies favour large dipoles more than r²SCAN's do, so it probably exaggerates differences between layers. The slab's free faces can set its gap. The melt's height is fixed by an assumed volume for each oxide, which the added thickness mostly repeats.", "note": "This is one small glass. Its step scatters from glass to glass by 0.6 to 1.2 V, depending on the layer, so only the mean of many is a prediction. A state's shares are as the DFT code divides it among the atoms, and another division would give other shares.", "zero_of_the_shifts": "The blank only adds HfO₂ to HfO₂, which should shift nothing, yet its vacuum step lies 0.26 ± 0.05 V from that of the stack with no layer, for an unknown cause. So the zero of these shifts is unsure by about that much, and those from the blank were mostly more negative than the measured ones.", "threshold_shift_of_all_cells_V": {"mean": -0.976, "standard_error": 0.083, "cells": 127, "mean_from_the_stack_with_no_layer": -0.716}, "r2SCAN": {"vacuum_step_hafnia_less_silica_eV": -0.914, "slab_gap_eV": 4.22, "highest_filled_state_shares": {"O": 0.94, "Si": 0.0, "Hf": 0.03, "Sr": 0.0, "La": 0.02}, "lowest_empty_state_shares": {"O": 0.39, "Si": 0.0, "Hf": 0.61, "Sr": 0.0, "La": 0.0}, "threshold_shift_V": -0.992, "largest_force_left_eV_per_angstrom": 0.087, "dopants": {"La": {"effective_coordination_number": 4.95, "oxygen_bond_angstrom": 2.398, "share_of_its_oxygens_on_Si": 0.63, "share_of_its_oxygens_on_Hf": 0.37}, "Sr": {"effective_coordination_number": 4.83, "oxygen_bond_angstrom": 2.462, "share_of_its_oxygens_on_Si": 0.71, "share_of_its_oxygens_on_Hf": 0.33}}, "Si_O_Si_bridges": 41, "oxygens_on_one_Si": 14, "O_O_bonds": 0}, "structure_from_the_learned_potentials": {"cell_angstrom": [10.5, 10.5, 29.0], "elements": "O O O O O Si O Si O O O O Si O Si O Si O Si O O O O Si O Si Si Si O Si O O O Si O Si Si O Si Si O O Si O O Si O Si O O O O O O O Si Si O O O O Si O O O O O O Si O O Si O Hf O O O O Hf Hf O O Hf O O Hf O O Hf O Hf O O O O O Hf O Hf O O O O O O O Hf O O O Hf Hf Hf O O Hf O Hf Hf O O O Hf Hf Hf O O O O O O Hf Hf Hf O O Hf O O O O O O Hf O Sr La O O La O O O O Sr O La Sr La O Sr O", "tags": "000101110101011001100000000101101110000000101101110011000101111110111101122221211211221121212222121122221221211221121212221111222112111211111212111111111111111111", "positions_angstrom": [[1.98, 3.914, 7.769], [7.871, 2.614, 7.887], [5.545, 5.747, 6.391], [4.067, 7.469, 9.076], [4.013, 0.08, 5.811], [9.658, 2.487, 15.2], [3.517, 5.311, 10.202], [0.694, 5.866, 11.128], [9.98, 6.447, 5.009], [6.109, 10.214, 13.852], [4.756, 4.007, 8.159], [3.588, 10.002, 13.095], [0.583, 4.335, 8.499], [5.929, 8.861, 10.356], [2.795, 9.122, 11.966], [0.914, 9.46, 8.749], [7.845, 2.907, 6.272], [9.635, 1.846, 13.662], [2.009, 0.129, 9.414], [8.814, 4.104, 5.751], [8.344, 1.584, 5.437], [6.611, 7.559, 8.068], [1.002, 4.284, 5.356], [5.262, 9.753, 6.427], [1.362, 9.98, 6.235], [8.335, 0.04, 5.959], [10.143, 5.045, 5.85], [6.066, 8.594, 14.24], [5.351, 8.254, 5.804], [4.173, 2.676, 11.694], [7.424, 8.141, 14.934], [2.798, 0.661, 8.063], [8.151, 5.007, 12.643], [6.857, 8.124, 11.486], [0.741, 3.05, 15.308], [9.176, 7.733, 5.648], [5.084, 4.227, 6.589], [10.095, 8.07, 6.944], [2.203, 3.553, 6.181], [0.196, 9.522, 7.3], [6.27, 3.27, 6.021], [4.989, 9.603, 8.014], [4.708, 0.544, 13.609], [9.394, 0.018, 7.214], [8.703, 1.86, 10.46], [4.291, 3.981, 9.707], [2.123, 1.965, 5.876], [3.247, 6.892, 10.342], [8.038, 9.152, 11.815], [5.303, 3.724, 11.019], [6.756, 10.362, 6.298], [8.835, 9.25, 5.03], [3.581, 7.68, 11.715], [9.684, 6.455, 10.983], [10.26, 2.956, 8.672], [2.582, 0.539, 6.463], [6.294, 7.138, 6.521], [2.963, 9.797, 10.445], [7.734, 7.048, 5.84], [0.964, 5.19, 12.538], [8.348, 4.408, 9.926], [8.267, 5.521, 11.147], [7.192, 6.69, 10.781], [1.597, 7.005, 10.352], [1.083, 1.011, 10.38], [10.331, 5.324, 7.452], [3.409, 2.645, 10.186], [0.834, 4.628, 10.066], [8.722, 2.913, 9.273], [4.358, 1.327, 14.934], [3.7, 4.014, 5.773], [5.425, 8.354, 8.925], [5.285, 2.298, 20.31], [1.871, 7.343, 22.463], [5.368, 0.66, 23.991], [0.12, 0.973, 22.164], [5.367, 3.467, 23.928], [3.736, 7.282, 18.341], [8.871, 2.093, 22.458], [1.73, 0.927, 18.468], [8.84, 10.271, 20.088], [1.868, 0.66, 23.986], [0.315, 3.65, 19.895], [5.445, 10.117, 20.196], [5.372, 8.72, 23.937], [5.372, 7.344, 22.467], [9.032, 6.556, 16.36], [1.919, 7.56, 20.256], [3.621, 10.008, 23.562], [0.14, 7.744, 18.339], [0.122, 10.01, 23.56], [3.97, 9.938, 18.143], [3.62, 0.974, 22.17], [8.871, 5.907, 23.988], [5.366, 5.906, 23.99], [7.124, 8.752, 21.985], [8.859, 1.255, 18.48], [0.12, 6.226, 22.168], [5.393, 0.896, 18.702], [0.207, 2.332, 18.378], [1.869, 5.906, 23.984], [3.62, 6.227, 22.168], [1.867, 3.467, 23.923], [7.12, 6.228, 22.175], [9.118, 1.382, 16.334], [3.614, 3.496, 21.973], [0.118, 4.756, 23.553], [5.459, 7.586, 20.292], [0.12, 8.747, 21.982], [7.552, 5.236, 18.969], [6.908, 3.608, 19.873], [3.616, 4.757, 23.554], [5.369, 2.092, 22.461], [5.162, 4.775, 19.618], [3.646, 2.052, 18.274], [7.122, 10.01, 23.566], [10.436, 5.142, 18.609], [1.869, 2.092, 22.455], [7.196, 9.008, 19.859], [1.874, 8.718, 23.932], [8.869, 3.468, 23.927], [0.115, 3.498, 21.97], [8.981, 6.523, 18.327], [1.84, 6.244, 18.451], [0.094, 9.024, 19.869], [1.934, 10.026, 19.889], [7.118, 3.501, 21.975], [7.12, 0.978, 22.177], [8.872, 8.719, 23.94], [1.887, 2.282, 20.277], [7.177, 10.367, 18.156], [7.118, 4.757, 23.559], [3.482, 3.633, 19.676], [3.708, 8.757, 19.838], [10.431, 10.328, 18.225], [8.875, 0.661, 23.988], [5.648, 6.325, 18.37], [6.984, 2.329, 18.358], [8.878, 7.634, 20.284], [7.2, 7.731, 18.222], [5.76, 5.558, 16.615], [3.629, 8.75, 21.981], [1.791, 6.815, 16.486], [8.872, 7.346, 22.468], [5.132, 1.484, 12.304], [10.166, 8.988, 10.859], [7.332, 5.639, 14.962], [8.786, 3.862, 15.3], [2.055, 0.623, 16.547], [2.956, 8.828, 16.216], [8.853, 2.666, 20.19], [4.782, 8.307, 15.145], [2.994, 2.887, 12.76], [1.936, 4.864, 20.191], [7.685, 1.078, 12.376], [2.822, 4.496, 17.889], [0.752, 2.656, 11.962], [0.348, 5.49, 15.017], [2.907, 2.736, 15.963], [6.023, 7.752, 12.838], [8.833, 9.257, 16.364], [1.308, 8.974, 12.484]]}, "structure_after_r2SCAN": {"cell_angstrom": [10.5, 10.5, 29.0], "elements": "O O O O O Si O Si O O O O Si O Si O Si O Si O O O O Si O Si Si Si O Si O O O Si O Si Si O Si Si O O Si O O Si O Si O O O O O O O Si Si O O O O Si O O O O O O Si O O Si O Hf O O O O Hf Hf O O Hf O O Hf O O Hf O Hf O O O O O Hf O Hf O O O O O O O Hf O O O Hf Hf Hf O O Hf O Hf Hf O O O Hf Hf Hf O O O O O O Hf Hf Hf O O Hf O O O O O O Hf O Sr La O O La O O O O Sr O La Sr La O Sr O", "tags": "000101110101011001100000000101101110000000101101110011000101111110111101122221211211221121212222121122221221211221121212221111222112111211111212111111111111111111", "positions_angstrom": [[1.98, 3.914, 7.769], [7.871, 2.614, 7.887], [5.545, 5.747, 6.391], [4.095, 7.44, 9.062], [4.013, 0.08, 5.811], [10.194, 2.302, 14.816], [3.63, 5.274, 10.271], [0.798, 5.841, 11.102], [9.98, 6.447, 5.009], [6.55, 10.05, 13.571], [4.756, 4.007, 8.159], [3.948, 9.917, 13.086], [0.583, 4.335, 8.499], [5.954, 8.832, 10.341], [3.019, 9.079, 12.003], [0.914, 9.46, 8.749], [7.845, 2.907, 6.272], [10.073, 1.652, 13.297], [2.046, 0.088, 9.41], [8.814, 4.104, 5.751], [8.344, 1.584, 5.437], [6.611, 7.559, 8.068], [1.002, 4.284, 5.356], [5.262, 9.753, 6.427], [1.362, 9.98, 6.235], [8.335, 0.04, 5.959], [10.143, 5.045, 5.85], [6.665, 8.469, 14.05], [5.351, 8.254, 5.804], [4.56, 2.629, 11.662], [8.148, 8.083, 14.461], [2.798, 0.661, 8.063], [8.177, 4.831, 12.397], [7.035, 8.076, 11.305], [1.276, 2.837, 14.717], [9.176, 7.733, 5.648], [5.084, 4.227, 6.589], [10.095, 8.07, 6.944], [2.203, 3.553, 6.181], [0.196, 9.522, 7.3], [6.27, 3.27, 6.021], [4.989, 9.603, 8.014], [5.184, 0.416, 13.437], [9.394, 0.018, 7.214], [8.614, 1.808, 10.322], [4.403, 3.97, 9.721], [2.123, 1.965, 5.876], [3.355, 6.855, 10.364], [8.229, 9.103, 11.535], [5.56, 3.708, 10.894], [6.756, 10.362, 6.298], [8.835, 9.25, 5.03], [3.761, 7.629, 11.726], [9.793, 6.423, 11.005], [10.26, 2.956, 8.672], [2.582, 0.539, 6.463], [6.294, 7.138, 6.521], [2.995, 9.736, 10.462], [7.734, 7.048, 5.84], [1.184, 5.168, 12.481], [8.45, 4.448, 9.737], [8.363, 5.491, 10.974], [7.33, 6.664, 10.555], [1.711, 7.012, 10.399], [1.173, 0.979, 10.4], [10.331, 5.324, 7.452], [3.569, 2.627, 10.287], [0.93, 4.632, 10.034], [8.735, 2.902, 9.226], [5.103, 1.277, 14.748], [3.7, 4.014, 5.773], [5.437, 8.352, 8.912], [5.946, 2.111, 19.788], [2.532, 7.17, 21.947], [6.029, 0.487, 23.475], [0.781, 0.8, 21.649], [6.028, 3.294, 23.413], [4.373, 7.133, 17.902], [9.532, 1.92, 21.942], [2.434, 0.751, 17.99], [9.496, 10.098, 19.599], [2.529, 0.487, 23.47], [0.973, 3.476, 19.364], [6.08, 9.95, 19.646], [6.033, 8.547, 23.421], [6.033, 7.171, 21.952], [9.644, 6.443, 15.955], [2.554, 7.397, 19.771], [4.282, 9.836, 23.046], [0.786, 7.591, 17.86], [0.783, 9.838, 23.045], [4.48, 9.854, 17.687], [4.281, 0.801, 21.655], [9.532, 5.734, 23.472], [6.027, 5.733, 23.475], [7.786, 8.579, 21.47], [9.513, 1.067, 18.012], [0.781, 6.053, 21.653], [6.038, 0.745, 18.157], [0.892, 2.175, 17.852], [2.53, 5.734, 23.468], [4.281, 6.054, 21.652], [2.528, 3.294, 23.408], [7.781, 6.055, 21.66], [9.739, 1.162, 15.906], [4.275, 3.324, 21.458], [0.779, 4.583, 23.037], [6.118, 7.429, 19.803], [0.781, 8.574, 21.467], [8.199, 5.059, 18.489], [7.562, 3.425, 19.358], [4.277, 4.584, 23.039], [6.03, 1.919, 21.946], [5.815, 4.605, 19.152], [4.314, 1.935, 17.769], [7.783, 9.837, 23.051], [11.092, 4.98, 18.078], [2.53, 1.919, 21.939], [7.83, 8.848, 19.347], [2.535, 8.545, 23.416], [9.53, 3.295, 23.411], [0.776, 3.325, 21.454], [9.612, 6.366, 17.915], [2.49, 6.114, 18.016], [0.755, 8.873, 19.383], [2.58, 9.864, 19.45], [7.779, 3.328, 21.46], [7.782, 0.805, 21.661], [9.533, 8.546, 23.424], [2.549, 2.116, 19.764], [7.836, 10.192, 17.672], [7.78, 4.584, 23.044], [4.141, 3.474, 19.187], [4.345, 8.623, 19.348], [11.125, 10.171, 17.756], [9.536, 0.488, 23.472], [6.265, 6.175, 17.93], [7.64, 2.165, 17.838], [9.53, 7.461, 19.791], [7.827, 7.552, 17.747], [6.29, 5.331, 16.21], [4.29, 8.577, 21.465], [2.442, 6.711, 16.054], [9.533, 7.173, 21.952], [5.455, 1.328, 12.074], [10.441, 8.992, 10.997], [7.889, 5.5, 14.639], [9.35, 3.674, 14.972], [2.656, 0.523, 16.039], [3.511, 8.72, 15.726], [9.519, 2.492, 19.673], [5.558, 8.187, 15.153], [3.557, 2.926, 12.874], [2.586, 4.703, 19.702], [8.02, 1.023, 12.282], [3.433, 4.348, 17.402], [1.244, 2.67, 12.007], [0.929, 5.293, 14.901], [3.495, 2.69, 15.52], [6.337, 7.606, 12.702], [9.708, 9.038, 15.869], [1.603, 8.936, 12.697]]}, "run_times": ["melt and quench of 2 cells with the learned potential PET-MAD, 64 runs (162 atoms): 2,197 to 5,242 s each on 4 vCPUs (AMD EPYC, Intel Xeon).", "r²SCAN relaxation, 128 runs (162 atoms): 117 to 1,333 s each on 16 vCPUs (AMD EPYC, Intel Xeon).", "HSE06 single point, 4 runs (162 atoms): 443 to 691 s each on 16 vCPUs (AMD EPYC)."]}